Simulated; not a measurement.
{"formula": "La2Pt4Ga3P", "space_group": "P-4m2", "property": "plasma frequency and Fermi velocity", "method": {"name": "r²SCAN", "program": "The DFT code and BoltzTraP2 26.3.1", "known_error": "In our tests on 28 metals, its plasma frequencies missed the measured ones by 13% in the median and were mostly too high, most of all in the magnets Fe and FeSn, at 1.7 and 2.6 times the measured."}, "notes": ["BoltzTraP2 interpolated the bands from 276 irreducible k-points. The sums over the Fermi surface are at 300 K, without spin–orbit coupling. The plasma frequency is Drude's, unscreened. All electrons are taken to have one mean free path λ, which isn't calculated. Correlations that make electrons heavier are left out."], "structure": {"cell": {"a": 4.383, "c": 9.968}, "sites": [["La", "2g", 0, 0.5, 0.2577], ["Pt", "1a", 0, 0, 0], ["Pt", "1b", 0.5, 0.5, 0], ["Pt", "2g", 0, 0.5, 0.6167], ["Ga", "1c", 0.5, 0.5, 0.5], ["Ga", "2g", 0, 0.5, 0.8703], ["P", "1d", 0, 0, 0.5]], "relaxed_in": "r²SCAN", "starting_structure": "a calculated one from the Alexandria database"}, "values": {"plasma_frequency_eV": 3.95, "rms_fermi_velocity_1e5_m_per_s": 4.56, "resistivity_times_mean_free_path_1e-16_ohm_m2": 15.2, "lowest_plasma_frequency_eV": 1.66, "highest_plasma_frequency_eV": 4.69, "resistivity_times_mean_free_path_along_best_axis_1e-16_ohm_m2": 10.8, "resistivity_times_mean_free_path_along_worst_axis_1e-16_ohm_m2": 83.2}, "ground_state": {"method": "r²SCAN", "program": "dft", "energy_above_hull_meV_per_atom": 63, "magnetic_order": "none"}, "notes_on_the_results": {"notes": ["The plasma frequency is 4.69 eV in the ab plane and 1.66 along c, with a root mean square of 3.95. On their own k-mesh, these sums have 0.55 states per eV and atom at the Fermi level.", "The resistivity times λ is 10.8 × 10⁻¹⁶ Ω m² in the ab plane and 83.2 along c, with a harmonic mean of 15.2."]}, "run_times": {"this_property": ["r²SCAN single point with band energies (10 atoms, 256 k-points, bands at 50 k-points): 20 s on 4 vCPUs (AMD EPYC).", "r²SCAN single point with band energies, 4 runs (10 atoms, 256 k-points): from 14 s (bands at 126 k-points) to 39 s (bands at 320 k-points) on 16 vCPUs (AMD EPYC), summing to 1.7 min.", "BoltzTraP2, band interpolation and Boltzmann transport, 3 runs (10 atoms, 7 bands): from 3 s (50 irreducible k-points) to 4 s (276 irreducible k-points) on 4 vCPUs (Intel Xeon), summing to 11 s.", "Together these used 30 vCPU-minutes."]}}